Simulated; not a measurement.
{"series": "The ions of MoOₙ(NMe2)2, in the gas", "what_changes": "the number of O ligands, n", "about": "These values are gathered from the members' own records, and the series may have further members that aren't given here. A pair of members is compared in the methods that have both. The methods disagree on it if two put it in opposite orders, each by more than any stated margin, and it's otherwise too close to tell if one is within that margin. Signs are counted likewise. A percentage is null where the mean size is within the margin. Agreement between methods doesn't show that they're right.", "quantities": [{"quantity": "the vertical ionisation energy, in eV", "methods_and_checks": ["Single points in PySCF, in a triple-zeta basis with diffuse functions (quadruple zeta for CCSD(T)), on ωB97X-D3(BJ) structures, with a shared spin–orbit shift and, unless the value is vertical, zero-point energy. A member may never have been made. The check that follows covers only the members that are marked as within it. On 24 measured vertical ionisation energies of transition metals' compounds (d⁰ and d¹⁰ halides and oxides, metallocenes and two carbonyls), ωB97M-V is off by a mean of 0.22 eV (2.3%), which passes the limit of 5% that was set beforehand, as do its trends."], "members": [{"member": "Mo(NMe2)2", "note": "In the reference determinant of CCSD(T), Mo(NMe2)2⁺ at the neutral's structure is a mixture of spins (⟨S²⟩ is 4.17, against 3.75 for a pure quartet), which makes CCSD(T) and B2GP-PLYP-D3(BJ) less sure.", "ωB97M-V": 6.53, "PBE0-D3(BJ)": 6.42, "r²SCAN-D4": 6.36, "B2GP-PLYP-D3(BJ)": 6.68, "CCSD(T)": 6.54}, {"member": "MoO(NMe2)2", "note": "In the reference determinant of B2GP-PLYP-D3(BJ), MoO(NMe2)2⁺ at the neutral's structure is a mixture of spins (⟨S²⟩ is 0.96, against 0.75 for a pure doublet), which makes B2GP-PLYP-D3(BJ) less sure.", "ωB97M-V": 6.39, "PBE0-D3(BJ)": 6.08, "r²SCAN-D4": 5.9, "B2GP-PLYP-D3(BJ)": 6.18}, {"member": "MoO2(NMe2)2", "note": "In the reference determinant of B2GP-PLYP-D3(BJ), MoO2(NMe2)2⁺ at the neutral's structure is a mixture of spins (⟨S²⟩ is 1.01, against 0.75 for a pure doublet), which makes B2GP-PLYP-D3(BJ) less sure.", "ωB97M-V": 8.26, "PBE0-D3(BJ)": 8.01, "r²SCAN-D4": 7.84, "B2GP-PLYP-D3(BJ)": 8.3}], "agreement": {"margin": 0.05, "all methods": {"on_each_member's_sign": {"agree": 3, "disagree": 0}, "on_each_pair's_order": {"agree": 3, "disagree": 0}}, "PBE0-D3(BJ) against ωB97M-V": {"on_each_member's_sign": {"agree": 3, "disagree": 0}, "on_each_pair's_order": {"agree": 3, "disagree": 0}, "mean_difference": -0.223, "mean_absolute_difference_as_percent_of_the_mean_size": 3.2, "mean_absolute_difference_in_changes_between_members_as_percent_of_their_mean_size": 10.7}, "r²SCAN-D4 against ωB97M-V": {"on_each_member's_sign": {"agree": 3, "disagree": 0}, "on_each_pair's_order": {"agree": 3, "disagree": 0}, "mean_difference": -0.36, "mean_absolute_difference_as_percent_of_the_mean_size": 5.1, "mean_absolute_difference_in_changes_between_members_as_percent_of_their_mean_size": 17.1}, "B2GP-PLYP-D3(BJ) against ωB97M-V": {"on_each_member's_sign": {"agree": 3, "disagree": 0}, "on_each_pair's_order": {"agree": 3, "disagree": 0}, "mean_difference": -0.00667, "mean_absolute_difference_as_percent_of_the_mean_size": 1.9, "mean_absolute_difference_in_changes_between_members_as_percent_of_their_mean_size": 19.3}}}, {"quantity": "the adiabatic ionisation energy, in eV", "methods_and_checks": ["Single points in PySCF, in a triple-zeta basis with diffuse functions (quadruple zeta for CCSD(T)), on ωB97X-D3(BJ) structures, with a shared spin–orbit shift and, unless the value is vertical, zero-point energy. A member may never have been made. Each ion has the lowest form that any start reached. Other isomers weren't searched for, and may lie lower. The check that follows covers only the members that are marked as within it. On 23 measured adiabatic ionisation energies of transition metals' compounds (small oxides, carbonyls, Cp compounds and three monofluorides), ωB97M-V is off by a mean of 0.22 eV (2.9%), which passes the limit of 5% that was set beforehand, as do its trends."], "members": [{"member": "Mo(NMe2)2", "ωB97M-V": 5.84, "PBE0-D3(BJ)": 5.78, "r²SCAN-D4": 5.69, "B2GP-PLYP-D3(BJ)": 5.68, "CCSD(T)": 5.8}, {"member": "MoO(NMe2)2", "ωB97M-V": 6.35, "PBE0-D3(BJ)": 6.06, "r²SCAN-D4": 5.92, "B2GP-PLYP-D3(BJ)": 6.11}, {"member": "MoO2(NMe2)2", "note": "In the reference determinant of B2GP-PLYP-D3(BJ), MoO2(NMe2)2⁺ is a mixture of spins (⟨S²⟩ is 0.96, against 0.75 for a pure doublet), which makes B2GP-PLYP-D3(BJ) less sure.", "ωB97M-V": 7.96, "PBE0-D3(BJ)": 7.79, "r²SCAN-D4": 7.65, "B2GP-PLYP-D3(BJ)": 8.02}], "agreement": {"margin": 0.05, "all methods": {"on_each_member's_sign": {"agree": 3, "disagree": 0}, "on_each_pair's_order": {"agree": 3, "disagree": 0}}, "PBE0-D3(BJ) against ωB97M-V": {"on_each_member's_sign": {"agree": 3, "disagree": 0}, "on_each_pair's_order": {"agree": 3, "disagree": 0}, "mean_difference": -0.173, "mean_absolute_difference_as_percent_of_the_mean_size": 2.6, "mean_absolute_difference_in_changes_between_members_as_percent_of_their_mean_size": 10.8}, "r²SCAN-D4 against ωB97M-V": {"on_each_member's_sign": {"agree": 3, "disagree": 0}, "on_each_pair's_order": {"agree": 3, "disagree": 0}, "mean_difference": -0.297, "mean_absolute_difference_as_percent_of_the_mean_size": 4.4, "mean_absolute_difference_in_changes_between_members_as_percent_of_their_mean_size": 13.2}, "B2GP-PLYP-D3(BJ) against ωB97M-V": {"on_each_member's_sign": {"agree": 3, "disagree": 0}, "on_each_pair's_order": {"agree": 3, "disagree": 0}, "mean_difference": -0.113, "mean_absolute_difference_as_percent_of_the_mean_size": 2.3, "mean_absolute_difference_in_changes_between_members_as_percent_of_their_mean_size": 14.2}}}, {"quantity": "the adiabatic electron affinity, in eV", "methods_and_checks": ["Single points in PySCF, in a triple-zeta basis with diffuse functions (quadruple zeta for CCSD(T)), on ωB97X-D3(BJ) structures, with a shared spin–orbit shift and, unless the value is vertical, zero-point energy. A member may never have been made. Each ion has the lowest form that any start reached. Other isomers weren't searched for, and may lie lower. The check that follows covers only the members that are marked as within it. On 36 measured adiabatic electron affinities of transition metals' compounds (mostly oxides and carbonyls, with only two halides), ωB97M-V is off by a mean of 0.20 eV (9.8%), which passes the limit of 12% that was set beforehand, as do its trends."], "members": [{"member": "Mo(NMe2)2", "note": "In the reference determinant of B2GP-PLYP-D3(BJ), Mo(NMe2)2⁻ is a mixture of spins (⟨S²⟩ is 4.14, against 3.75 for a pure quartet), which makes B2GP-PLYP-D3(BJ) less sure.", "ωB97M-V": 0.59, "PBE0-D3(BJ)": 0.31, "r²SCAN-D4": 0.26, "B2GP-PLYP-D3(BJ)": 0.41, "CCSD(T)": 0.58}, {"member": "MoO(NMe2)2", "ωB97M-V": 0.73, "PBE0-D3(BJ)": 0.69, "r²SCAN-D4": 0.64, "B2GP-PLYP-D3(BJ)": 0.5}, {"member": "MoO2(NMe2)2", "ωB97M-V": 1.11, "PBE0-D3(BJ)": 0.93, "r²SCAN-D4": 0.8, "B2GP-PLYP-D3(BJ)": 0.68}], "agreement": {"margin": 0.05, "all methods": {"on_each_member's_sign": {"agree": 3, "disagree": 0}, "on_each_pair's_order": {"agree": 3, "disagree": 0}}, "PBE0-D3(BJ) against ωB97M-V": {"on_each_member's_sign": {"agree": 3, "disagree": 0}, "on_each_pair's_order": {"agree": 3, "disagree": 0}, "mean_difference": -0.167, "mean_absolute_difference_as_percent_of_the_mean_size": 20.6, "mean_absolute_difference_in_changes_between_members_as_percent_of_their_mean_size": 46.2}, "r²SCAN-D4 against ωB97M-V": {"on_each_member's_sign": {"agree": 3, "disagree": 0}, "on_each_pair's_order": {"agree": 3, "disagree": 0}, "mean_difference": -0.243, "mean_absolute_difference_as_percent_of_the_mean_size": 30.0, "mean_absolute_difference_in_changes_between_members_as_percent_of_their_mean_size": 46.2}, "B2GP-PLYP-D3(BJ) against ωB97M-V": {"on_each_member's_sign": {"agree": 3, "disagree": 0}, "on_each_pair's_order": {"agree": 3, "disagree": 0}, "mean_difference": -0.28, "mean_absolute_difference_as_percent_of_the_mean_size": 34.6, "mean_absolute_difference_in_changes_between_members_as_percent_of_their_mean_size": 48.1}}}, {"quantity": "the peak of the total cross section for ionisation by electrons, in Å²", "methods_and_checks": ["The binary-encounter-Bethe (BEB) model, on PySCF's Hartree–Fock orbitals with its threshold moved to DFT's ionisation energy, or on G₀W₀'s levels from ωB97X-D3(BJ). Both have core potentials beyond Ne. On 1 measured peak cross section of a transition metal's compound, BEB on Hartree–Fock's levels is off by 0.30 Å² (2.0%), but that is too few to judge."], "members": [{"member": "Mo(NMe2)2", "BEB on Hartree–Fock's levels": 21.0, "BEB on G₀W₀'s levels": 24.8}, {"member": "MoO(NMe2)2", "BEB on Hartree–Fock's levels": 21.5, "BEB on G₀W₀'s levels": 24.8}, {"member": "MoO2(NMe2)2", "BEB on Hartree–Fock's levels": 21.0, "BEB on G₀W₀'s levels": 24.7}], "agreement": {"BEB on G₀W₀'s levels against BEB on Hartree–Fock's levels": {"on_each_member's_sign": {"agree": 3, "disagree": 0}, "on_each_pair's_order": {"agree": 1, "disagree": 0, "too_close_to_tell": 2}, "mean_difference": 3.6, "mean_absolute_difference_as_percent_of_the_mean_size": 17.0, "mean_absolute_difference_in_changes_between_members_as_percent_of_their_mean_size": 100.0}}}, {"quantity": "the mean static electronic polarisability, in Å³", "methods_and_checks": ["ωB97M-V without its VV10 term, in PySCF, with all electrons in x2c-TZVPPall and diffuse functions. The polarisability is the electronic part alone, from the dipole in small static fields. The check that follows covers only the members that are marked as within it. On 16 measured polarisabilities (of hydrides, halides, three metallocenes and OsO4), ωB97M-V is off by a mean of 0.31 Å³ (3.6%), which passes the limit of 6% that was set beforehand, as do its trends."], "members": [{"member": "Mo(NMe2)2", "ωB97M-V": 19.4}, {"member": "MoO(NMe2)2", "ωB97M-V": 18.5}, {"member": "MoO2(NMe2)2", "ωB97M-V": 17.6}]}]}